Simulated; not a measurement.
{"formula": "RbHgMnBr5", "space_group": "C2/c", "property": "magnetic ground state among collinear orders", "method": {"name": "r²SCAN+U+rVV10 (U = 1.7 eV on Mn)", "program": "dft", "known_error": "On oxides and halides with a U in our tests, it told rightly whether a magnet has a net moment or is an antiferromagnet in 158 of 184, missed measured ordered moments by 0.3 μB on average, and gave an order to 10 of 11 that really have none. Its competing phases and elements may have used any of our builds. Put on one zero, their energies agreed within 0.13 meV per atom in nine of ten, but about one magnetic run in fifty ended in another state."}, "notes": ["The moments are spins alone, and a site's is that within a sphere whose radius is about 0.4 of its atom's shortest bond.", "The values with spin–orbit coupling rest on a further run, with no atom moved and the spins started along c. All the others leave it out.", "In our tests on five chlorides and bromides, the gap in r²SCAN with a U was up to 1.5 eV too narrow."], "caution": "Some of these results are doubtful; see the notes after them.", "structure": {"cell": {"a": 9.337, "b": 12.742, "c": 9.562, "beta": 110.82}, "sites": [["Rb", "4e", 0, 0.3568, 0.25], ["Hg", "4a", 0, 0, 0], ["Mn", "4e", 0, 0.6838, 0.25], ["Br", "4e", 0, 0.0861, 0.25], ["Br", "8f", 0.1253, 0.2048, 0.6112], ["Br", "8f", 0.1821, 0.4269, 0.9555]], "relaxed_in": "r²SCAN+U+rVV10 (U = 1.7 eV on Mn)", "starting_structure": "a calculated one from the Alexandria database"}, "values": {"magnetic_order": "antiferromagnetic", "kind_of_order_is_decided_in_this_method": true, "net_moment_μB_per_formula_unit": 0.0, "site_moments_μB": {"Mn": [4.41, -4.41]}, "with_spin_orbit": {"sizes_of_spin_moments_μB": {"Mn": 4.41}}, "without_it_on_the_same_k_points": {"sizes_of_spin_moments_μB": {"Mn": 4.41}}, "list_of_orders": [{"order": "the ground state's order (spins opposed in all of the Mn–Mn pairs at 5.62 Å and none at 6.69 Å)", "energy_meV_per_magnetic_atom": -2.2}, {"order": "spins opposed in half of the Mn–Mn pairs at 5.62 Å and half at 6.69 Å", "energy_meV_per_magnetic_atom": -1.8}, {"order": "spins opposed in all of the Mn–Mn pairs at 5.62 Å and half at 6.69 Å", "energy_meV_per_magnetic_atom": -1.6}, {"order": "spins opposed in none of the Mn–Mn pairs at 5.62 Å and half at 6.69 Å", "energy_meV_per_magnetic_atom": -1.4}, {"order": "parallel spins", "energy_meV_per_magnetic_atom": 0}]}, "ground_state": {"method": "r²SCAN+U+rVV10", "program": "dft", "energy_above_hull_meV_per_atom": 59}, "notes_on_the_results": {"notes": ["By their coarse meshes of k-points, the list's energies can be several meV off.", "Spins are opposed in all of the Mn–Mn pairs at 5.62 Å and in none at 6.69 Å. The spins form alternating (100) layers, 4.4 Å apart.", "This is the lowest state found from nine collinear starts. The list's distances and energies, per Mn, are from rougher runs with fewer k-points, on the structure relaxed from parallel spins. With the full k-points, and relaxed only where that promised a gain, this state lies 2.1 meV per Mn below parallel spins. Relaxing this order promised next to no gain, so its structure is the one to which the parallel start relaxed. The list leaves out further states, from −1.4 up."]}}